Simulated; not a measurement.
{"formula": "Ga2CrPuO8", "space_group": "Cmmm", "property": "effective masses", "method": {"name": "r²SCAN without spin–orbit coupling or phonons, as the bare bands' conductivity masses, averaged over each edge's carriers at 300 K", "program": "The DFT code and BoltzTraP2 26.3.1", "known_error": "Our tests don't cover masses that fail their checks, or that are from a gap under 0.1 eV."}, "notes": ["Carrier masses, by BoltzTraP2 on the DFT code's bands in r²SCAN without spin–orbit coupling, whose gap is 0.06 eV. They are averaged over the carriers in all of a band edge's valleys at 300 K, with one relaxation time. Below, k is in the reciprocal axes of the conventional cell. The figures in these notes are only a guide, and aren't given as values.", "In reality an actinide's 5f bands are much changed by spin–orbit coupling and by correlation, which are left out, so the figures for any edge that is made of them are only a rough guide.", "The remaining notes are on the crystal's structure and ground state.", "A partly filled 5f shell has several states in r²SCAN, and a calculation can end in one that is up to 0.1 eV per atom above the lowest, with another gap and another ranking of the magnetic orders.", "r²SCAN puts the filled 5f levels of plutonium too high and the empty ones too low, so the real gap may be much wider than r²SCAN's, as it was by 1.5 to 2 eV in our tests of three dioxides.", "The ground state's two gaps alone don't show whether spin–orbit coupling has inverted the bands.", "r²SCAN can choose the wrong magnetic order, or give one to a crystal that really has none."], "caution": "Some of these results are doubtful; see the notes after them.", "values": {"electron_mass_mₑ": null, "hole_mass_mₑ": null}, "structure": {"cell": {"a": 6.433, "b": 6.551, "c": 6.136}, "sites": [["Ga", "4k", 0, 0, 0.2356], ["Cr", "2b", 0.5, 0, 0], ["Pu", "2c", 0.5, 0, 0.5], ["O", "4g", 0.2072, 0, 0], ["O", "4h", 0.1844, 0, 0.5], ["O", "8n", 0, 0.3042, 0.2335]], "relaxed_in": "r²SCAN", "starting_structure": "a calculated one from the Alexandria database"}, "ground_state": {"method": "r²SCAN", "program": "dft", "energy_above_hull_meV_per_atom": 126, "magnetic_order": "ferromagnetic", "kind_of_order_is_decided_in_this_method": false}, "notes_on_the_results": {"notes": ["Electrons, whose edge lies at the zone-boundary point k = (0.5, 0.5, 0.5): 1.66 mₑ along a, 1.68 along c and 4.01 along b, with a harmonic mean of 2.08. Their density-of-states mass, that of one band with both spins which would hold as many carriers as all their valleys do, is 1.92 mₑ. At the edge's own wavevector, the next band of its spin lies 0.67 eV higher. Among the states within 0.1 eV of the edge, that vertical distance falls to about 0.48 eV. The other spin's edge lies about 1.06 eV higher.", "Holes, whose edge lies at the zone-boundary point k = (0, 0, 0.5): 1.22 mₑ along a, 3.10 along b and 21.8 along c, with a harmonic mean of 2.53. Their density-of-states mass, that of one band with both spins which would hold as many carriers as all their valleys do, is 2.14 mₑ. At the edge's own wavevector, the next band of its spin lies 0.72 eV lower. Among the states within 0.1 eV of the edge, that vertical distance falls to about 0.54 eV. The other spin's edge lies about 0.91 eV lower.", "With a gap under 0.1 eV the masses are unsure, since a slight error in the levels could close it, or change a light mass greatly.", "The remaining notes are on the crystal's structure and ground state.", "The ground state's moments on plutonium are the spins alone, without the orbital moments that spin–orbit coupling brings. The real moments on plutonium, and their order, may be quite different, or they may vanish.", "The magnetic order is undecided, since the lowest states are too close to rank with confidence.", "The gap depends on the order: in r²SCAN and on the same k-points, another state, with opposed spins and no net moment, has a gap of 0.39 eV."]}, "run_times": {"this_property": ["r²SCAN single point with band energies, 5 runs (12 atoms, 720 k-points, spin-polarised): from 33 s (bands at 149 k-points) to 53 s (bands at 289 k-points) on 16 vCPUs (Intel Xeon), summing to 3.4 min.", "BoltzTraP2, band interpolation and Boltzmann transport (12 atoms, 4 bands, 478 irreducible k-points): 4 s on 4 vCPUs (AMD EPYC).", "Together these used 55 vCPU-minutes."]}}